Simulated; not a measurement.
{"material": "amorphous Ge₂₆Se₆₁S₁₃", "nominal_atomic_percent": {"Ge": 26.0, "S": 13.0, "Se": 61.0}, "how_its_cells_were_made": "A learned potential (a NEP) cooled 6 melts of about 100 atoms (starting temperature 1200 K) at 0.7 K/ps, under 0.3 GPa, and another, PET-MAD, annealed them. VASP, in r²SCAN+rVV10 without spin, then relaxed each glass's atoms and volume at 0 K. The melts were cooled under a load, which was chosen to bring six trial glasses near their measured densities. So fast a quench leaves more disorder than a real glass has, and the composition may really crystallise or unmix.", "cell": "Number 2 of 6. One cell's values scatter about the glass's.", "atoms_in_the_cell": {"Ge": 26, "S": 13, "Se": 61}, "structure": {"method": "A learned potential's quench, last relaxed in r²SCAN+rVV10 by our DFT code.", "cubic_cell_side_angstrom": 14.606, "positions_angstrom": {"Ge": [[7.04, 4.45, 1.56], [7.53, 1.19, 0.91], [12.67, 3.39, 5.99], [5.03, 0.14, 10.64], [7.42, 0.53, 8.02], [3.54, 9.54, 2.38], [3.92, 10.14, 8.36], [10.23, 11.08, 11.36], [10.18, 12.62, 0.01], [9.09, 12.3, 8.07], [1.85, 13.64, 2.87], [14.02, 2.63, 13.25], [0.76, 1.2, 5.1], [13.01, 8.91, 11.1], [6.95, 4.0, 8.18], [13.68, 5.37, 0.89], [11.98, 11.69, 6.02], [10.04, 5.71, 7.06], [11.76, 5.75, 3.9], [0.03, 10.44, 8.38], [2.57, 1.39, 12.48], [5.91, 7.39, 9.33], [5.89, 7.51, 0.92], [8.92, 5.91, 10.54], [12.55, 5.45, 11.87], [12.1, 12.11, 3.01]], "S": [[7.34, 13.14, 6.99], [11.48, 2.26, 4.49], [2.87, 1.76, 5.64], [0.84, 12.16, 1.54], [0.81, 13.59, 4.85], [4.14, 2.12, 11.07], [7.95, 12.53, 14.31], [9.62, 7.1, 8.76], [1.58, 8.8, 1.54], [12.94, 10.51, 4.36], [5.57, 5.42, 0.2], [13.64, 5.03, 4.84], [8.3, 3.17, 0.24]], "Se": [[7.04, 8.64, 7.65], [7.16, 7.3, 11.35], [5.15, 9.4, 6.46], [4.13, 13.82, 8.64], [12.6, 3.29, 0.46], [1.66, 4.84, 7.14], [14.11, 0.26, 13.22], [13.02, 3.24, 11.19], [10.73, 0.1, 1.08], [9.57, 1.28, 7.4], [14.23, 6.27, 13.38], [8.25, 6.12, 2.77], [5.13, 11.85, 9.49], [5.77, 2.08, 7.38], [10.59, 10.9, 1.61], [0.76, 8.16, 5.53], [5.03, 5.33, 8.57], [3.13, 10.96, 4.24], [2.04, 11.22, 7.45], [10.68, 7.27, 5.38], [11.31, 13.55, 4.74], [0.41, 10.17, 10.72], [1.14, 5.25, 2.11], [12.2, 6.95, 1.92], [7.38, 0.37, 10.38], [8.24, 7.77, 1.09], [12.19, 9.1, 13.36], [10.35, 3.87, 3.42], [7.7, 14.56, 13.5], [3.65, 14.52, 14.0], [14.04, 1.77, 6.99], [13.43, 12.42, 7.77], [13.32, 6.77, 10.08], [4.71, 10.84, 0.77], [8.22, 4.45, 6.22], [1.88, 1.24, 1.96], [5.31, 1.5, 1.73], [2.84, 3.9, 5.26], [0.86, 0.22, 11.3], [11.31, 12.87, 12.51], [11.72, 4.3, 7.94], [11.44, 9.93, 9.7], [10.62, 14.12, 8.54], [2.44, 6.98, 6.68], [4.35, 13.08, 12.24], [14.58, 2.08, 3.06], [8.29, 3.68, 10.12], [3.88, 8.45, 10.0], [13.54, 13.29, 1.49], [4.09, 12.9, 3.26], [8.25, 11.44, 10.15], [10.27, 5.74, 12.51], [8.92, 0.19, 2.57], [4.9, 8.96, 13.94], [4.94, 7.78, 3.08], [1.68, 3.37, 13.4], [9.99, 10.55, 6.7], [13.75, 8.55, 7.18], [6.09, 3.12, 3.29], [9.89, 9.34, 12.92], [2.19, 6.84, 0.74]]}}, "density": {"method": "The volume that VASP's r²SCAN+rVV10 gave after the learned potential's quench.", "known_error": "It was about 4% under the measured density in 32 chalcogenide glasses and films.", "g_per_cm3": 3.8}, "thermal_conductivity": {"method": "Calculated by the harmonic theory of Allen and Feldman, in r²SCAN+rVV10 without spin, by our plane-wave PAW DFT code. That relaxed the cell's atoms again at its volume, to 0.003 eV/Å, and found its force constants by perturbation theory, at 300 eV and Γ. They were interpolated to 4×4×4 wavevectors, with the long-ranged forces of the Born charges. A mode's diffusivity sums its couplings to the others by the heat flux, and we gave that sum's delta function a Gaussian's standard deviation of 0.44 meV, which is four spacings of the lower half of the modes. The modes have Bose–Einstein statistics, and the structure is frozen at every temperature. Anharmonicity, the long free paths of sound waves, any electrons' heat and a film's interfaces are left out.", "known_error": "It usually reads low, and it failed its check on changes. For about 35 chalcogenide glasses and films at room temperature, it gave a median of about 0.75 of the measured value, and 0.6 to 1.15 for eight in ten. Most bulk selenides read about 0.7, as did Ge₂Sb₂Te₅, the best-measured film, while one laboratory's films and two Te-rich glasses mostly read high. It followed the changes among bulk Ge–Ga–Se glasses, but among like tellurides it did worse than assuming none. Other temperatures are unchecked, and many such glasses soften or crystallise below 600 K.", "at_300_k_w_per_m_k": 0.144, "along_x_y_and_z_at_300_k_w_per_m_k": [0.141, 0.168, 0.122], "by_temperature_w_per_m_k": {"100 K": 0.127, "150 K": 0.136, "200 K": 0.14, "250 K": 0.142, "300 K": 0.144, "400 K": 0.145, "500 K": 0.146, "600 K": 0.146}}, "dielectric_response": {"method": "Perturbation theory in r²SCAN+rVV10 by our DFT code, on one shifted k-point, with the ions' part from the harmonic modes at Γ. One soft mode can dominate that part in a cell.", "known_error": "These weren't checked against measurements, and defect levels in a quenched cell's gap can inflate them. In 99 chalcogenide cells the electronic constant was a median 6% above that of a method in VASP, and the static one 9%.", "electronic_dielectric_constant": 5.66, "static_dielectric_constant": 7.27, "mean_born_charges_e": {"Ge": 2.39, "S": -1.22, "Se": -0.76}}, "run_times": ["r²SCAN+rVV10 relaxation, perturbation theory with a field and Allen–Feldman sums in our DFT code (100 atoms): 1,141 s on 16 vCPUs (AMD EPYC)."]}